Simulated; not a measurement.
{"title": "Diffusion of Mn through V₂N, as an interstitial", "series": ["Guests in V₂N, between the sites", "Mn in conducting nitrides, between the sites"], "method": "Plane-wave PAW DFT in our DFT code, in a neutral periodic cell of the ideal crystal, of fixed size, at 0 K, with no zero-point energy or spin–orbit coupling. The learned potential PET-MAD-S 1.6 proposed starting structures, and gives none of the values. r²SCAN relaxed them with quicker settings: a 2×2×2 k-mesh, a smearing of 0.2 eV, coarser grids, larger cores for a host's late metals, and plane waves that fade out around 390 eV. r²SCAN's energies are single points at those structures, on a 6×6×6 mesh (interpolated from a coarser one) with that cutoff at 510 eV and a search for lower electronic and magnetic states, and are extrapolated from a smearing of 0.1 eV to none. PBEsol, RPBE and optB86b-vdW gave single points on the coarse mesh, with spin only where r²SCAN has moments and with those structures stretched to each one's own lattice, and take r²SCAN's correction for the mesh.", "search": "The potential found 24 forms and tried 90 paths between them. r²SCAN then made 26 relaxations, screened the saddles that could matter by single points, and made 12 climbing-image elastic bands, from bent starts. No saddle's vibrations were calculated. The search lets the guest push out a host atom that stays near, but adds no other defect to the ideal crystal. This is diffusion through the perfect lattice, while in a real film grain boundaries are often much faster.", "definitions": "The migration barrier is the highest saddle of the lowest path found on which the guest can travel without end, over the defect's lowest form. The highest saddle over the guest's own element is the solution energy plus the barrier. The guest comes from face-centred cubic Mn (not the measured α phase), begun antiferromagnetic, whose atoms' moments, in μB, are 3.7 in r²SCAN, 0.8 in PBEsol, 2.1 in RPBE and 1.3 in optB86b-vdW. A relaxation volume is by how much the defect would swell the crystal at a fixed shape (which the bulk modulus also assumes), and directions are on the conventional cell's three axes.", "known_errors": "Interstitials' barriers in compounds haven't been checked against measurements. In tests, a final mesh 1.6 times as dense moved 9 barriers by 0.01 eV on average (0.4% of their size, and 0.03 eV at most), and 21 vacancies' formation energies by 0.03 eV on average (1.4% of their size, and 0.13 eV at most). Cells of twice the size moved 14 barriers by 0.09 eV on average (3.0% of their size, and 0.39 eV at most), and 12 vacancies' formation energies by 0.07 eV on average (2.3% of their size, and 0.29 eV at most). VASP in our DFT code's place moved 7 barriers by 0.01 eV on average (0.3% of their size, and 0.02 eV at most), and 4 vacancies' formation energies by 0.01 eV on average (0.3% of their size, and 0.02 eV at most). The search can miss a lower path or form. Of 53 routes that a test searched again, twice as hard and with other potentials, 4 ended with a saddle or a resting form over 0.1 eV lower, and 2 with one that much higher, by up to 23% of the barrier. ", "doubts": ["Some of these results are doubtful; see the notes after them."], "host": {"name": "V₂N", "structure": "ε-Fe₂N type, a hexagonal metal with half its octahedral holes filled", "space_group": "P-31m (162)", "r²SCAN lattice constants, Å": [4.876, 4.876, 4.515], "r²SCAN bulk modulus, GPa": 287, "supercell": "108 sites, at least 10.75 Å from their images", "formation energy, eV per atom": {"r²SCAN": -1.1, "PBEsol": -1.12, "RPBE": -0.85, "optB86b-vdW": -1.1}, "r²SCAN mean Bader charges, e": {"V": 0.89, "N": -1.79}, "r²SCAN chemical potentials, in eV from the pure elements'": {"V-rich": {"V": 0.0, "N": -3.29}, "N-rich": {"V": -1.64, "N": 0.0}}}, "values": {"migration barrier, eV": {"r²SCAN": 1.37, "PBEsol": 1.32, "RPBE": 1.39, "optB86b-vdW": 1.29}, "solution energy, eV": {"r²SCAN": 4.17, "PBEsol": 3.72, "RPBE": 3.65, "optB86b-vdW": 3.55}, "highest saddle over the guest's own element, eV": {"r²SCAN": 5.54, "PBEsol": 5.04, "RPBE": 5.04, "optB86b-vdW": 4.85}, "directions": "That barrier is for travel within the (0 0 1) plane or any equivalent.", "migration barrier in all three dimensions (an upper bound), eV": {"r²SCAN": 1.73, "PBEsol": 1.79, "RPBE": 1.74, "optB86b-vdW": 1.75}, "agreement": "r²SCAN, PBEsol, RPBE and optB86b-vdW put the migration barrier from 1.29 to 1.39 eV, a spread of 7% of r²SCAN's value."}, "rates": {"about": "Each is log₁₀ of a rate in s⁻¹, as ν exp(−E/kT) with that functional's energy. ν is 5 THz, the frequency in a sine-shaped well of the limiting hop's r²SCAN height, length and mass. That leaves out the entropy and the number of equivalent hops, which can add two or more decades, and an error of 0.1 eV is 0.75 decades at 400 °C.", "one interstitial's passages over the highest saddle": {"100 °C": {"r²SCAN": -5.9, "PBEsol": -5.2, "RPBE": -6.1, "optB86b-vdW": -4.8}, "400 °C": {"r²SCAN": 2.4, "PBEsol": 2.8, "RPBE": 2.3, "optB86b-vdW": 3.0}, "800 °C": {"r²SCAN": 6.2, "PBEsol": 6.5, "RPBE": 6.2, "optB86b-vdW": 6.6}}}, "the lowest form, in r²SCAN": {"form": "The guest lies off the sites, 1.19 Å from the nearest. Empty or shared site: N (1.2 Å from the guest). An atom of N (3.3 Å from the guest) lies off the sites, 1.95 Å from an atom of V.", "guest's nearest atoms' distances, Å": {"V": [2.02, 2.03, 2.03]}, "guest's Bader charge, e": -0.98, "guest's Bader volume, Å³": 13.9, "guest's moment, μB": 0.0, "relaxation volume, Å³": 13.3, "atoms around the guest (x y z from it, Å)": "V 2.02 0.07 0.10; V -0.96 -1.78 0.10; V -1.07 1.72 0.10; V 0.80 1.39 -2.14; V 0.79 -1.39 -2.14; V -1.61 0.01 -2.14; V 0.80 -1.42 2.22; V 0.83 1.40 2.22; V -1.63 0.02 2.22; N 2.51 1.47 -1.10; N 0.01 -2.91 -1.10; N -2.53 1.44 -1.10; N 2.50 -1.45 1.21; N 0.00 2.90 1.21; N -2.51 -1.44 1.21; V 1.67 -2.82 0.02; V 1.60 2.86 0.02; V -3.28 -0.04 0.02; N 0.00 0.00 3.30; N 0.00 0.00 -3.31"}, "the highest saddle, in r²SCAN": {"on a hop in which": "the guest moves 1.29 Å", "guest's nearest atoms' distances, Å": {"V": [1.94, 2.08, 2.13, 2.38], "N": [2.08, 2.29]}, "guest's Bader charge, e": -0.29, "guest's Bader volume, Å³": 11.6, "guest's moment, μB": 0.53, "relaxation volume, Å³": 11.6, "atoms around the guest (x y z from it, Å)": "V -1.63 0.37 0.99; V 0.76 0.37 -1.90; N -0.23 -1.07 1.77; V 1.61 -1.23 0.65; N 2.21 0.34 -0.50; V 1.43 1.81 0.61; N -0.28 1.77 1.80; V -1.85 -1.02 -1.60; V -1.07 -2.41 0.65; N -2.82 0.35 -0.52; V 0.56 -2.41 -1.59; V 0.54 0.34 2.91; V -1.85 1.74 -1.57; N -0.26 -1.07 -2.82; N -0.25 1.77 -2.78; V -1.08 3.13 0.65"}, "path": {"about": "Energies here are r²SCAN's with the quicker settings, over form A, which is the lowest with the final ones. These hops can be repeated without end, and each round advances the guest by 2.44 Å along [0 1 0] on average.", "forms": {"A": {"energy, eV": 0.0, "form": "The guest lies off the sites, 1.19 Å from the nearest. Empty or shared site: N (1.2 Å from the guest). An atom of N (3.3 Å from the guest) lies off the sites, 1.95 Å from an atom of V."}, "B": {"energy, eV": 0.86, "form": "The guest lies off the sites, 1.28 Å from the nearest. Empty or shared site: V (1.3 Å from the guest). An atom of V (2.0 Å from the guest) lies off the sites, 1.89 Å from an atom of N."}, "C": {"energy, eV": 1.2, "form": "The guest lies off the sites, 1.11 Å from the nearest. Empty or shared site: V (1.1 Å from the guest). An atom of V (1.9 Å from the guest) lies off the sites, 1.93 Å from an atom of N."}, "D": {"energy, eV": 1.11, "form": "The guest lies off the sites, 1.96 Å from the nearest."}}, "hops": [{"from": "B", "to": "C", "in which": "the guest moves 1.29 Å", "top, eV": 1.33}, {"from": "C", "to": "B", "in which": "the guest moves 1.29 Å", "top, eV": 1.33}, {"from": "B", "to": "D", "in which": "the guest moves 0.78 Å", "top, eV": 1.18}, {"from": "D", "to": "B", "in which": "the guest moves 0.78 Å", "top, eV": 1.18}]}, "notes_on_the_results": {"doubts": ["The search stopped with hops still untried that might give a lower path."]}, "run_times": ["r²SCAN relaxation of the perfect supercell, in our DFT code (108 atoms): 55 s on 16 vCPUs (AMD EPYC).", "r²SCAN single points at the full cutoff, on the fine mesh with a search for lower electronic states, and on the coarse mesh, in our DFT code (108 atoms): 657 s on 16 vCPUs (AMD EPYC).", "single points in PBEsol, RPBE, optB86b-vdW, in our DFT code (108 atoms): 103 s on 8 vCPUs (AMD EPYC).", "relaxations of a reference crystal or molecule in each functional, in our DFT code, 8 runs (1 to 9 atoms): 8 to 49 s each on 8 vCPUs (AMD EPYC).", "a search for forms and paths with the learned potential PET-MAD-S 1.6, which only proposes structures (109 atoms): 2,063 s on 8 vCPUs (AMD EPYC).", "a stretch of the search for the lowest path, which is many r²SCAN relaxations and elastic bands, in our DFT code (109 atoms): 1,537 s on one H100.", "r²SCAN single points at the full cutoff, on the fine mesh with a search for lower electronic states, and on the coarse mesh, in our DFT code, 4 runs (109 atoms): 29 to 47 s each on one H100.", "single points in PBEsol, RPBE, optB86b-vdW, in our DFT code (109 atoms): 74 s on one H100."]}